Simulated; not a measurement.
{"formula": "MoSeS", "space_group": "P-3m1", "property": "surface energy and band edges", "of": {"face": "(0 0 0 1)", "termination": "Se, with Mo at 1.69 Å beneath it as cut"}, "method": {"name": "r²SCAN+rVV10 on a slab, with HSE06 for the band edges that are marked so", "program": "dft", "known_error": "In our tests on ten faces, ionisation energies were on average 0.4 eV off in HSE06 and 0.8 in r²SCAN, and up to 1.1 and 1.7 too low (MgO), and seven faces' affinities 0.3 and 0.4 eV off on average, and up to 0.9 and 1.2; the surface energy is untested."}, "notes": ["Layers, chains or molecules can stay where the learned potential left them, with forces under the limit, so the outer atoms' moves are unsure.", "The cut breaks no bond between nearest neighbours.", "The slab is bare and stoichiometric. A learned potential (PET-OMat) chose its cut and starting positions, from which r²SCAN+rVV10 relaxed it, with its middle held. A reconstruction may have been missed."], "caution": "Some of these results are doubtful; see the notes after them.", "values": {"surface_energy_J_per_m2": 0.18, "cleavage_energy_meV_per_A2": 22.3, "ionisation_energy_eV": 4.81, "electron_affinity_eV": 3.96, "ionisation_energy_hse06_eV": 4.99, "electron_affinity_hse06_eV": 3.69, "gap_at_face_eV": 0.85, "tensile_surface_stress_averaged_over_directions_N_per_m": 0.1, "outer_atoms_move_out_from_slab_middle_A": {"Se": 0.0}}, "structure": {"cell": {"a": 3.241, "c": 12.871}, "sites": [["Mo", "2c", 0, 0, 0.2375], ["Se", "2d", "1/3", "2/3", 0.3688], ["S", "2d", "1/3", "2/3", 0.1193]], "relaxed_in": "r²SCAN+rVV10", "starting_structure": "a calculated one from the Materials Project", "slab": {"atoms": 12, "thickness_A": 25.7, "surface_cell": {"a": 3.24, "b": 3.24, "gamma": 120.0}}}, "ground_state": {"method": "r²SCAN+rVV10", "program": "dft", "energy_above_hull_meV_per_atom": 16, "magnetic_order": "none"}, "notes_on_the_results": {"notes": ["Those differ slightly, which adds to the error of any difference between the runs, and can by itself fail a check.", "Another cut of this face gives 0.18 J/m².", "The remaining notes are on the crystal's structure and ground state.", "At its size, the gap in r²SCAN+rVV10 is typically 20 to 40% too narrow, by our tests, and can be under half the real one."]}, "run_times": {"this_property": ["The learned potential PET-OMat, first guess at the structure, which DFT may not use (6 atoms): 12 s on 4 vCPUs (Intel Xeon).", "The learned potential PET-OMat, screening and relaxations of candidate slabs (at most 128 atoms, 14 faces): 2.5 min on 16 vCPUs (Intel Xeon).", "r²SCAN+rVV10 relaxation in a fixed cell, 2 runs (6 atoms, 49 k-points, cell with vacuum): 4 s (2 steps) and 5 s (4 steps) on 4 vCPUs (AMD EPYC).", "r²SCAN+rVV10 single point, 3 runs (6 atoms): from 6 s to 7 s (both of those: 81 k-points, cell with vacuum) on 4 vCPUs (Intel Xeon 6975P-C), summing to 19 s.", "r²SCAN+rVV10 relaxation in a fixed cell, 2 runs (12 atoms, 49 k-points, cell with vacuum, 2 steps): 7 to 9 s each on 16 vCPUs (AMD EPYC).", "r²SCAN+rVV10 single point, 4 runs (cell with vacuum): from 5 s (6 atoms, 25 k-points) to 9 s (12 atoms, 81 k-points) on 4 vCPUs (AMD EPYC), summing to 28 s.", "r²SCAN+rVV10 single point with band energies, 3 runs: from 7 s (6 atoms, 225 k-points, bands at 1 k-point) to 13 s (12 atoms, 81 k-points, bands at 19 k-points, cell with vacuum) on 4 vCPUs (AMD EPYC), summing to 33 s.", "HSE06 single point with band energies (6 atoms, 225 k-points, bands at 3 k-points): 35 s on 16 vCPUs (Intel Xeon Platinum 8488C).", "HSE06 single point (6 atoms, 225 k-points): 25 s on 16 vCPUs (AMD EPYC).", "HSE06 single point, 2 runs (6 atoms, 25 k-points, cell with vacuum): 6 to 8 s each on 16 vCPUs (AMD EPYC).", "Together these used 71 vCPU-minutes.", "These runs were for 2 cuts of its faces together."]}}